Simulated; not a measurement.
{"formula": "ScZr2Fe3", "space_group": "P4/mmm", "property": "magnetic ordering temperature, exchange couplings and magnons", "method": {"name": "r²SCAN linear response, with a classical Monte Carlo", "program": "The DFT code and UppASD 6.0.2"}, "notes": ["The spins are turned slightly, with all the electrons free to relax, and the energy is mapped on E = −Σ J e·e over pairs of unit vectors, so a positive J favours parallel spins.", "The model leaves out anisotropy, which can hold a collinear order against a small gain.", "The Curie–Weiss temperature is much rougher than an ordering temperature, and can have the wrong sign where couplings compete.", "A coupling's neighbours are the number of such pairs that an atom of its first site has, on average.", "An element's sites are numbered as they come in the structure.", "The remaining notes are on the crystal's structure and ground state.", "r²SCAN puts the magnetic metals Cr, Fe and Co too low in energy beside many of their compounds, so one that has been made can seem unstable, most of all where that element is among its competing phases.", "r²SCAN can give a metal moments that are too large, or that the real one lacks, and can choose the wrong order."], "caution": "Some of these results are doubtful; see the notes after them.", "structure": {"cell": {"a": 3.204, "c": 9.555}, "sites": [["Sc", "1a", 0, 0, 0], ["Zr", "2g", 0, 0, 0.3337], ["Fe", "1d", 0.5, 0.5, 0.5], ["Fe", "2h", 0.5, 0.5, 0.1733]], "relaxed_in": "r²SCAN", "starting_structure": "a guess, made by putting other elements into a known structure and scaling its cell"}, "values": {"neel_temperature_K": null, "mean_field_temperature_K": null, "curie_weiss_temperature_K": 988, "model_keeps_the_order": false, "magnon_bandwidth_meV": null, "mean_spins_by_hirshfeld_partitioning_μB": {"Fe1": 1.52, "Fe2": 1.87}, "chief_couplings": [{"pair": "Fe1–Fe2", "distance_Å": 3.12, "neighbours": 2, "spins": "opposed", "J_meV": 26.6}, {"pair": "Fe1–Fe2", "distance_Å": 4.47, "neighbours": 8, "spins": "opposed", "J_meV": -2.0}, {"pair": "Fe1–Fe2", "distance_Å": 5.5, "neighbours": 8, "spins": "opposed", "J_meV": -5.3}, {"pair": "Fe1–Fe1", "distance_Å": 3.2, "neighbours": 4, "spins": "parallel", "J_meV": 33.8}, {"pair": "Fe2–Fe2", "distance_Å": 3.2, "neighbours": 4, "spins": "parallel", "J_meV": 44.9}, {"pair": "Fe2–Fe2", "distance_Å": 3.31, "neighbours": 1, "spins": "opposed", "J_meV": 2.3}, {"pair": "Fe2–Fe2", "distance_Å": 6.24, "neighbours": 1, "spins": "parallel", "J_meV": 12.0}, {"pair": "Fe2–Fe2", "distance_Å": 6.41, "neighbours": 4, "spins": "parallel", "J_meV": 10.5}]}, "ground_state": {"method": "r²SCAN", "program": "dft", "energy_above_hull_meV_per_atom": 187, "magnetic_order": "antiferromagnetic"}, "notes_on_the_results": {"notes": ["With all its spins parallel, the crystal lies 4.1 meV per spin above this order in r²SCAN, which is far more than in the model. So its spins don't follow the model, and none of these values can be relied on.", "In this calculation it is a metal. The spins of Fe1 and Fe2 are given the atoms' own moments, by Hirshfeld's partitioning, since the DFT code's figure for the moment that turns with each is much smaller, or of the other sign. The magnons depend on that choice, and are rough.", "All of one atom's couplings add up to: Fe1 +183, Fe2 +251 meV. In such a sum each counts as positive where it favours this order. The model fades them out between 12 and 24 Å, and each sum is of the faded ones, though the chief couplings are given whole. In the model, parallel spins lie 11 meV per spin below this order, with the structure held.", "Cooled in UppASD, the model ends in another collinear order, 11 meV per spin below this order. That gain is 8.7% of the cooled state's energy. In that state the Fe1–Fe2 pairs at 3.12 Å that are opposed in this order have a mean cosine of +1.00, and the Fe1–Fe2 pairs at 5.50 Å that are opposed in this order have a mean cosine of +1.00.", "In a classical Monte Carlo (UppASD) the cooled state orders at 779 K, against 1010 K in mean field. Since that state isn't the collinear order that was calculated, neither of its temperatures is given as a value. Couplings from small turns may not hold so far from the calculated order, so they suggest only that turning some spins would lower it.", "The response is on a k-mesh of 675 points, with a smearing of 0.1 eV.", "A metal's distant couplings converge slowly. In our test on 142 metals of up to 16 atoms, by the force theorem, a k-mesh 1.5 times as fine, with the couplings faded out by 36 Å, changed the mean-field temperature by a median 1%. It changed those stiffnesses and magnon speeds that we would give as values by a median 3%, and one in ten by over 14%, and it reversed the order's stability against small turns in 9 of the metals."]}, "run_times": {"this_property": ["r²SCAN single point (12 atoms, 72 k-points, spin-polarised, light settings): 15 s on 4 vCPUs (AMD EPYC).", "r²SCAN single point with exchange couplings (12 atoms, 675 k-points, spin-polarised): 50 min on 16 vCPUs (Intel Xeon).", "UppASD, classical Heisenberg Monte Carlo temperature scan with the model's ground state (6 spins and 5,354 couplings per cell, supercells of some thousands of spins): 18 min on 4 vCPUs (AMD EPYC).", "Together these used 15 vCPU-hours."]}}